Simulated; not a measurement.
{"formula": "YVO4", "space_group": "I4_1/amd", "property": "relaxed structure and ground state", "method": {"name": "vdW-DF3-opt2", "program": "VASP 6.6.1", "in_general": "The crystal is relaxed with density functional theory in VASP, a plane-wave PAW code, using vdW-DF3-opt2, a nonlocal van der Waals functional, with spin. DFT starts from a learned potential's guess (PET-MAD or PET-OMat) where that lies near the starting structure, and from the starting structure too where the guess goes far. A few collinear magnetic orders are tried wherever a moment survives, and the relaxation keeps the starting symmetry unless such an order lowers it. All this is at 0 K, for perfectly ordered crystals, without zero-point energy, spin–orbit coupling or a Hubbard U. VASP gives the energies, forces and stresses, and our own optimiser moves the atoms and the cell, with the stress corrected for the finite cutoff."}, "structure": {"origin_choice": 2, "cell": {"a": 7.13, "c": 6.284}, "sites": [["Y", "4a", 0, 0.75, 0.125], ["V", "4b", 0, 0.25, 0.375], ["O", "16h", 0, 0.0651, 0.2007]], "relaxed_in": "vdW-DF3-opt2", "starting_structure": "a measured one from the Crystallography Open Database", "before_relaxation": {"space_group": "I4_1/amd", "origin_choice": 2, "cell": {"a": 7.118, "c": 6.289}, "sites": [["Y", "4a", 0, 0.75, 0.125], ["V", "4b", 0, 0.25, 0.375], ["O", "16h", 0, 0.0658, 0.2008]]}}, "values": {"volume_Å3_per_atom": 13.31, "density_g_per_cm3": 4.24, "formation_energy_eV_per_atom": -3.238, "band_gap_eV": 2.88, "least_direct_gap_eV": 2.88, "magnetic_order": "none"}, "measured": ["Measured at an unlisted temperature: a = 7.118 Å and c = 6.289 Å (Chakoumakos et al., Journal of Solid State Chemistry, 1994; COD 9009764). The relaxed volume is 0.3% larger. In the measured cell, the relaxed fractional coordinates put every atom within 0.01 Å of its measured place."], "notes_on_the_results": {"notes": ["Relaxed YVO₄: space group I4_1/amd, 12 atoms in the primitive cell, 13.31 Å³ per atom, 4.24 g/cm³", "Neighbours: Y has 8 O (4 at 2.30 and 4 at 2.43 Å) [distorted YO₈ triangular dodecahedron]. V has 4 O at 1.71 Å [VO₄ tetrahedron, angles 101 to 114°]. O has 1 V at 1.71 Å and 2 Y at 2.30 and 2.43 Å. The shortest Y–V distance is 3.14 Å, Y–Y 3.90 Å and V–V 3.90 Å.", "Formation energy: −3.238 eV per atom, from hcp Y (space group P6_3/mmc), bcc V (space group Im-3m) and O₂ molecules.", "Magnetism: no moments survive from a start with parallel spins.", "Band gap (vdW-DF3-opt2): 2.88 eV, direct, at Γ."]}, "run_times": {"this_calculation": ["VASP, vdW-DF3-opt2 single point, 2 runs (12 atoms): 56 s (3×3×3 k-mesh, spin-polarised, light settings) and 1.8 min (5×5×5 k-mesh) on 16 vCPUs (AMD EPYC).", "The learned potential PET-OMat, finite-difference Hessian to precondition DFT's relaxation (12 atoms): 14 s on 4 vCPUs (Intel Xeon).", "VASP, vdW-DF3-opt2 relaxation (12 atoms, 3×3×3 k-mesh, 3 steps): 1.7 min on 16 vCPUs (AMD EPYC).", "VASP, vdW-DF3-opt2 single point with band energies (12 atoms, 4×4×4 k-mesh, bands at 79 k-points): 3.0 min on 16 vCPUs (AMD EPYC).", "Together these used 2.0 vCPU-hours."]}}